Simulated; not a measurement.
{"formula": "Ni6O7", "space_group": "P-1", "property": "lattice thermal conductivity", "of": {"temperature_K": 600}, "method": {"name": "the phonons' Boltzmann equation with three-phonon, four-phonon and isotope scattering but none by spins, and wave-like tunnelling between branches, on forces from r²SCAN+U", "program": "The DFT code, phono3py 4.13 and FourPhonon 1.3, with our own scripts for the force constants", "known_error": "In our test of r²SCAN near 300 K on 44 crystals that are bonded in three dimensions, it lay typically 13% above single crystals' measured values and 50% above polycrystals', and one in ten was off by a factor of 2. None of those was a metal or a magnet, or held hydrogen."}, "notes": ["The conductivity is a mean over directions, for the perfect lattice as it is at 0 K, whether or not that survives to this temperature.", "The force constants were fitted to the forces in 70 randomly displaced supercells, with Born charges found by perturbation theory with PBEsol+U, on the crystal as relaxed in that, with a U of 6.2 eV on Ni.", "The forces are those of the antiferromagnetic state that was calculated, at 0 K. Heat that the spins carry is left out, and so is their scattering of phonons. That scattering would lower the lattice's part, above all where the spins are disordered. In our test at 300 K, MnF₂, MnO and MnTe, and NiO and Fe₂O₃ with a U, came out at 0.7 to 1.4 times their measured conductivities, but Cr₂O₃ at 3.4 times.", "The strongest bonds set the cubic forces' share, which says little of a loosely held atom.", "The carriers' medians are weighted by the heat that each mode carries, and that of the free path needn't be the product of the other two. These medians follow whichever modes still carry the heat, so more scattering can raise them.", "Branches are counted from the lowest at each wavevector.", "The phonons' mesh has 245 wavevectors, and a listed mode's share of the heat is that of all its equivalent wavevectors together. The modes nearest Γ also stand for the longer waves that the mesh misses, so their shares, and those of the lowest frequencies, depend on the mesh.", "Tunnelling between branches is in the conductivity, and is left out of the shares of the heat and of the medians.", "An element's sites are numbered in the order in which the structure lists them.", "The heat capacity and the diffusivity too are the vibrations' alone.", "Wavevectors q are in the reciprocal axes of the conventional cell.", "The remaining notes are on the crystal's structure and ground state.", "In our tests on oxides of divalent Mn or Ni, the gap in r²SCAN with a U was mostly too narrow, by up to 1.8 eV.", "r²SCAN+U can choose the wrong magnetic order, or give one to a crystal that really has none."], "caution": "The crystal's structure or ground state is in some doubt; see the notes after the results.", "values": {"conductivity_W_per_m_K": 4.7, "conductivity_by_axis_W_per_m_K": {"a": 5.0, "b": 5.0, "c": 4.0}, "isotopically_pure_conductivity_W_per_m_K": 4.8, "conductivity_in_100_nm_grains_W_per_m_K": 3.8, "conductivity_by_axis_within_one_100_nm_grain_W_per_m_K": {"a": 4.1, "b": 4.0, "c": 3.3}, "frequency_below_which_heat_is_carried_in_100_nm_grains_cm-1": {"50%": 92, "90%": 204}, "percent_of_heat_by_the_lowest_three_branches_in_100_nm_grains": 70, "lattice_thermal_diffusivity_mm2_per_s": 1.2, "isochoric_heat_capacity_MJ_per_m3_K": 4.07, "heat_carriers": {"median_free_path_nm": 20, "median_speed_km_per_s": 3.7, "median_lifetime_ps": 4.9, "percent_of_heat_capacity_that_carries_half_the_heat": 0.62}, "frequency_below_which_heat_is_carried_cm-1": {"50%": 84, "90%": 173}, "percent_of_heat_by_frequency_cm-1": {"0 to 50": 18, "50 to 75": 22, "75 to 100": 23, "100 to 125": 17, "125 to 150": 8, "150 to 175": 3, "175 to 200": 2, "200 to 225": 2, "225 to 250": 2, "over 250": 5}, "percent_of_heat_by_branch": {"1": 34, "2": 20, "3": 23, "4": 5, "5": 6, "6": 1, "7 to 78": 12}, "modes_that_carry_the_most_heat": [{"branch": 2, "at": "q = (1/7, 1/7, 0)", "equivalent_wavevectors": 2, "frequency_cm-1": 43, "speed_km_per_s": 3.8, "lifetime_ps": 33, "percent_of_heat": 3.3}, {"branch": 1, "at": "q = (0, 1/7, 0)", "equivalent_wavevectors": 2, "frequency_cm-1": 32, "speed_km_per_s": 3.7, "lifetime_ps": 38, "percent_of_heat": 3.2}, {"branch": 3, "at": "q = (1/7, 0, 0)", "equivalent_wavevectors": 2, "frequency_cm-1": 70, "speed_km_per_s": 6.8, "lifetime_ps": 8.0, "percent_of_heat": 2.7}, {"branch": 3, "at": "q = (0, 1/7, −1/5)", "equivalent_wavevectors": 2, "frequency_cm-1": 76, "speed_km_per_s": 6.5, "lifetime_ps": 11, "percent_of_heat": 2.4}, {"branch": 1, "at": "q = (1/7, −1/7, 1/5)", "equivalent_wavevectors": 2, "frequency_cm-1": 61, "speed_km_per_s": 3.8, "lifetime_ps": 28, "percent_of_heat": 1.9}, {"branch": 3, "at": "q = (0, 1/7, 0)", "equivalent_wavevectors": 2, "frequency_cm-1": 62, "speed_km_per_s": 7.0, "lifetime_ps": 6.2, "percent_of_heat": 1.9}, {"branch": 1, "at": "q = (0, 0, 1/5)", "equivalent_wavevectors": 2, "frequency_cm-1": 28, "speed_km_per_s": 3.7, "lifetime_ps": 25, "percent_of_heat": 1.9}, {"branch": 3, "at": "q = (0, 0, 1/5)", "equivalent_wavevectors": 2, "frequency_cm-1": 50, "speed_km_per_s": 6.5, "lifetime_ps": 6.8, "percent_of_heat": 1.6}], "heat_capacity_weighted_anharmonic_linewidth_percent_of_frequency": 3.9, "cubic_forces_at_classical_thermal_displacements_percent_of_harmonic": 23, "four_phonon_percent_of_heat_carrying_phonons_scattering": 7, "tunnelling_percent_of_conductivity": 18}, "structure": {"cell": {"a": 5.039, "b": 5.809, "c": 8.915, "alpha": 89.83, "beta": 83.59, "gamma": 73.02}, "sites": [["Ni", "1a", 0, 0, 0], ["Ni", "1c", 0, 0.5, 0], ["Ni", "2i", 0.1459, 0.2124, 0.7163], ["Ni", "2i", 0.2741, 0.9315, 0.4316], ["Ni", "2i", 0.2881, 0.4283, 0.4279], ["Ni", "2i", 0.4237, 0.1469, 0.1472], ["Ni", "2i", 0.4385, 0.6368, 0.1434], ["O", "2i", 0.0062, 0.2302, 0.5112], ["O", "2i", 0.1693, 0.4804, 0.2106], ["O", "2i", 0.1674, 0.9333, 0.1993], ["O", "2i", 0.2924, 0.1839, 0.9273], ["O", "2i", 0.3, 0.6673, 0.9326], ["O", "2i", 0.4573, 0.3624, 0.6301], ["O", "2i", 0.4665, 0.9065, 0.638]], "relaxed_in": "r²SCAN+U (U = 2.4 eV on Ni)", "starting_structure": "a calculated one from the Materials Project"}, "ground_state": {"method": "r²SCAN+U", "program": "dft", "energy_above_hull_meV_per_atom": 56, "magnetic_order": "antiferromagnetic"}, "notes_on_the_results": {"notes": ["The conductivity would be 6% higher without four-phonon scattering, and unchanged in the relaxation-time approximation.", "Our own correction for the longest sound waves, which phono3py's mesh samples poorly, gives 13% of the conductivity.", "The grains' walls are taken to scatter every phonon. The conductivity in grains includes 0.85 W/(m K) of tunnelling, which was calculated again with the walls' scattering added to the modes' widths. The values by axis within one grain include tunnelling.", "Tunnelling isn't calculated again for the mean values without four-phonon scattering and with one isotope of each element, but is held at 0.85 W/(m K).", "By the fitted force constants, the lowest optical mode at Γ is 117 cm⁻¹, moving the atoms mostly along b, with 80% of its kinetic energy on Ni (18% on Ni1 and 16% on Ni5) and 20% on O; and the lowest mode of the waves that double the cell, at q = (0, 0, 1/2), is 66 cm⁻¹, moving the atoms mostly along b, with 77% of its kinetic energy on Ni (20% on Ni6 and 19% on Ni7) and 23% on O. A mode can be low because its atoms are heavy, so these shares needn't show which atom is held most loosely.", "A separate calculation of its harmonic spectrum, by frozen waves, found no imaginary mode at its own wavevectors.", "The remaining notes are on the crystal's structure and ground state.", "Against the structure on which the magnetic orders were first compared, the lowest one's relaxation strains the crystal by up to 2.0% and shifts atoms by up to 0.10 Å."]}, "run_times": {"this_property": ["Drawing of randomly displaced supercells: 14 s on 4 vCPUs (AMD EPYC).", "r²SCAN+U single point, 66 runs (spin-polarised): from 3.8 min (156 atoms, 16 k-points) to 47 min (260 atoms, 12 k-points) on 16 vCPUs, summing to 18 h.", "r²SCAN+U single point, 8 runs (260 atoms, spin-polarised): from 12 min to 38 min (both of those: 24 k-points) on 32 vCPUs, summing to 3.1 h.", "PBEsol+U single point, 4 runs (52 atoms, spin-polarised): from 19 s (24 k-points) to 87 s (128 k-points) on 16 vCPUs, summing to 3.4 min.", "PBEsol+U search for the lowest filling of the orbitals (52 atoms, 9 k-points, spin-polarised, light settings): 29 s on 16 vCPUs (AMD EPYC).", "PBEsol+U relaxation (52 atoms, 40 k-points, spin-polarised, 6 steps): 50 s on 16 vCPUs (AMD EPYC).", "PBEsol+U single point with band energies, 3 runs (52 atoms, 98 k-points, spin-polarised): from 92 s (bands at 15 k-points) to 4.6 min (bands at 163 k-points) on 16 vCPUs (Intel Xeon), summing to 8.2 min.", "PBEsol+U DFPT permittivity and Born charges with their ground state (52 atoms, 98 k-points, further k-points of its own for the field's response, spin-polarised): 43 min on 16 vCPUs (Intel Xeon).", "phono3py and FourPhonon, phonon Boltzmann transport with three-phonon scattering and randomly sampled four-phonon processes, after a fit of force constants to given forces (26 atoms, 245 three-phonon q-points): 28 min on 16 vCPUs (AMD EPYC).", "Together these used 411 vCPU-hours."]}}